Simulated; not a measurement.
{"formula": "YIr2Ge4", "space_group": "Pnma", "property": "Mössbauer parameters", "of": {"nucleus": "193Ir"}, "method": {"name": "r²SCAN", "program": "dft", "known_error": "These runs use's own PAW data, which differ from the ground state's."}, "notes": ["Spin–orbit coupling is left out, which can move the gradients at and beside Ir. In our tests it moved some heavy elements' by next to nothing, and Bi's in Bi₂Se₃ by over half."], "caution": "Some of these results are doubtful; see the notes after them.", "structure": {"cell": {"a": 17.137, "b": 4.16, "c": 6.764}, "sites": [["Y", "4c", 0.1422, 0.25, 0.0055], ["Ir", "4c", 0.2118, 0.25, 0.5222], ["Ir", "4c", 0.468, 0.25, 0.7505], ["Ge", "4c", 0.0653, 0.25, 0.4692], ["Ge", "4c", 0.3061, 0.25, 0.2295], ["Ge", "4c", 0.3191, 0.25, 0.809], ["Ge", "4c", 0.465, 0.25, 0.3693]], "relaxed_in": "r²SCAN", "starting_structure": "a calculated one from the Alexandria database"}, "values": {"sites": {"Ir1": {"isomer_shift_mm_per_s": 0.06, "quadrupole_splitting_mm_per_s": -0.95, "Vzz_1e21_V_per_m2": -6.1, "asymmetry": 0.29, "Vzz_axis": "along b"}, "Ir2": {"isomer_shift_mm_per_s": 0.22, "quadrupole_splitting_mm_per_s": -1.25, "Vzz_1e21_V_per_m2": -7.77, "asymmetry": 0.5, "Vzz_axis": "along b"}}, "mean_isomer_shift_mm_per_s": 0.14}, "ground_state": {"method": "r²SCAN", "program": "dft", "energy_above_hull_meV_per_atom": 10, "magnetic_order": "none"}, "notes_on_the_results": {"notes": ["The parameters are for atoms at rest. Velocities are for the γ ray of 73 keV. The splitting has the sign of eQVzz, for the ground level's tabulated quadrupole moment Q of +751 mb (Stone, IAEA, INDC(NDS)-0833, 2021). A site's number counts its element's sites in the structure's order.", "At Ir2, a coarser mesh of k-points changes the quadrupole splitting by 0.17 mm/s.", "By Löwdin's projections in the DFT code, Ir1's d orbitals hold 8.06 electrons, and dxy + dx²−y² − (dxz + dyz)/2 − dz² is −0.01, with z along the axis of Vzz; Ir2's d orbitals hold 8.06 electrons, and dxy + dx²−y² − (dxz + dyz)/2 − dz² is −0.02, with z along the axis of Vzz. These counts move charge from anions to cations, so they compare only between sites with like neighbours, and to about 0.03 electron. A positive imbalance makes Vzz more positive, but uneven p orbitals, which aren't counted, often outweigh it.", "The isomer shift is against Ir metal, from the density at the nucleus by a straight line that is fitted to the measured shifts of 7 sites. So few sites make the known error itself unsure, and five of them are complex ions, which we calculated in salts of our own choice."]}, "run_times": {"this_property": ["r²SCAN single point with electric field gradients (28 atoms, 216 k-points): 98 s on 4 vCPUs (Intel Xeon).", "r²SCAN single point with electric field gradients on a coarser k-mesh as a check (28 atoms, 120 k-points): 10 min on 4 vCPUs (Intel Xeon).", "r²SCAN single point (28 atoms, 180 k-points): 93 s on 16 vCPUs (Intel Xeon).", "Together these used 72 vCPU-minutes."]}}